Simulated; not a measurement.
{"formula": "VMnAlB2", "space_group": "Amm2", "property": "plasma frequency and Fermi velocity", "method": {"name": "r²SCAN", "program": "The DFT code and BoltzTraP2 26.3.1", "known_error": "In our tests on 28 metals, its plasma frequencies missed the measured ones by 13% in the median and were mostly too high, most of all in the magnets Fe and FeSn, at 1.7 and 2.6 times the measured."}, "notes": ["BoltzTraP2 interpolated the bands from 1424 irreducible k-points. The sums over the Fermi surface are at 300 K, without spin–orbit coupling. The plasma frequency is Drude's, unscreened. All electrons are taken to have one mean free path λ, which isn't calculated. Correlations that make electrons heavier are left out.", "These are the figures of the magnetic order that is given, and can change much with that order.", "The remaining notes are on the crystal's structure and ground state.", "r²SCAN can give a metal moments that are too large, or that the real one lacks, and can choose the wrong order."], "values": {"plasma_frequency_eV": 2.55, "rms_fermi_velocity_1e5_m_per_s": 2.12, "resistivity_times_mean_free_path_1e-16_ohm_m2": 19.0, "lowest_plasma_frequency_eV": 1.5, "highest_plasma_frequency_eV": 3.07, "resistivity_times_mean_free_path_along_best_axis_1e-16_ohm_m2": 14.6, "resistivity_times_mean_free_path_along_worst_axis_1e-16_ohm_m2": 41.3}, "structure": {"cell": {"a": 3.072, "b": 2.952, "c": 10.975}, "sites": [["V", "2a", 0, 0, 0], ["Mn", "2a", 0, 0, 0.2934], ["Al", "2b", 0.5, 0, 0.6483], ["B", "2b", 0.5, 0, 0.4427], ["B", "2b", 0.5, 0, 0.8555]], "relaxed_in": "r²SCAN", "starting_structure": "a calculated one from the Open Quantum Materials Database"}, "ground_state": {"method": "r²SCAN", "program": "dft", "energy_above_hull_meV_per_atom": 81, "magnetic_order": "antiferromagnetic"}, "notes_on_the_results": {"notes": ["The plasma frequency is 3.07 eV along a, 2.78 along b and 1.50 along c, with a root mean square of 2.55. On their own k-mesh, these sums have 0.55 states per eV and atom at the Fermi level.", "The resistivity times λ is 14.6 × 10⁻¹⁶ Ω m² along a, 15.2 along b and 41.3 along c, with a harmonic mean of 19.0."]}, "run_times": {"this_property": ["r²SCAN single point with band energies, 6 runs (10 atoms, 882 k-points, spin-polarised): from 22 s (bands at 546 k-points) to 34 s (bands at 210 k-points) on 16 vCPUs (AMD EPYC), summing to 2.8 min.", "BoltzTraP2, band interpolation and Boltzmann transport, 3 runs (10 atoms, 8 bands): from 4 s (210 irreducible k-points) to 12 s (1,424 irreducible k-points) on 4 vCPUs (AMD EPYC), summing to 21 s.", "Together these used 46 vCPU-minutes."]}}